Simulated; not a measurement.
{"formula": "Sc3Rh4Sb", "space_group": "R-3m", "property": "optical response and colour of a metal", "method": {"name": "r²SCAN", "program": "dft", "known_error": "In our tests on 21 metals, its reflectance near 633 nm missed the measured one by 4 percentage points in the median, but by 19 to 28 in copper, TiN and AuAl₂, and in an earlier test by 38 in VN."}, "notes": ["The spectrum is that of independent particles, without local fields or spin–orbit coupling. The free electrons' damping isn't calculated, but taken as 0.1 eV. The transitions between bands are smeared by 0.1 eV, and their lifetimes, which would smooth peaks and dips, are left out.", "A reflectance is a flat surface's at normal incidence, and the colour is that of its mirror reflection in daylight. They and ε are means over polarisations. The film is free-standing and has that mean ε, and the sunlight is AM1.5G. The sphere is far smaller than the wavelength, and a value for a range is a mean over photon energy. The dip is the lowest clear local minimum from 390 to 750 nm, and its place is only rough.", "The lowest plasmon is taken as the first energy at which ε₁ rises through zero with an ε₂ under 2, or under 5 if that zero is sharp. The strongest peak of energy loss can lie far higher. Over 8 eV ε₁ often grazes zero, so the plasmon can be many eV wide, and another zero could have counted. Its energy hasn't been tested against measurement."], "structure": {"cell": {"a": 4.524, "c": 22.418}, "sites": [["Sc", "3a", 0, 0, 0], ["Sc", "6c", 0, 0, 0.2485], ["Rh", "6c", 0, 0, 0.1209], ["Rh", "6c", 0, 0, 0.3744], ["Sb", "3b", 0, 0, 0.5]], "relaxed_in": "r²SCAN", "starting_structure": "a calculated one from the Alexandria database"}, "values": {"unscreened_plasma_energy_of_free_electrons_eV": 3.11, "polarisation_of_plasmon_and_onset": "none, as they are those of the mean ε", "lowest_plasmon_eV": 13.19, "interband_onset_eV": null, "reflectance_percent": {"450 nm": 36, "550 nm": 45, "633 nm": 43, "650 nm": 42}, "permittivity_at_633_nm": {"ε1": 6.0, "ε2": 14}, "dip_in_reflectance": {"wavelength_nm": 420, "reflectance_percent": 34}, "interband_ε2": {"0.5 eV": 49, "0.75 eV": 29, "1 eV": 35, "1.25 eV": 28, "1.5 eV": 17, "2 eV": 14, "3 eV": 9.1, "5 eV": 15}, "colour_CIELAB": {"L*": 72, "a*": -5, "b*": 9, "C*": 10}, "sunlight_absorbed_by_an_opaque_piece_percent": 50, "daylight_through_a_10_nm_film_percent": 30, "width_of_hyperbolic_range_eV": 0.0, "absorption_of_a_small_sphere_in_water_um2_per_um3": {"400 to 700 nm": 14, "700 to 1350 nm": 6.6}, "mean_interband_ε2_from_800_to_2500_nm": 30}, "ground_state": {"method": "r²SCAN", "program": "dft", "energy_above_hull_meV_per_atom": 43, "magnetic_order": "none"}, "notes_on_the_results": {"notes": ["The free electrons' plasma energy is 3.11 eV (3.1 across c and 3.2 along c). The mean ε₁ first rises through zero at 0.73 eV, but with an ε₂ of 32 that is too damped to count as a plasmon. The lowest zero that is sharp, or has little loss, is the plasmon at 13.19 eV.", "Up to 8 eV, the mean ε₂ of the transitions between bands has a local peak of 17 at 4.1 eV. It is already over 1 at 0.3 eV, the lowest energy that is looked at, so no onset is given. A clear window, in which it stays under 1 just above the plasmon, is looked for only where the plasmon lies under 5 eV.", "Between 0.5 and 5 eV, a small sphere of it in water absorbs with its most prominent peak at 2.60 eV, where its cross-section for each volume is 19 μm² per μm³ and ε is 1.7 + 10i for the polarisation that absorbs most. By 5 eV that cross-section has risen further, to 36. The sphere's plasmon needs ε₁ near −3.5 and a small ε₂.", "From 1.47 eV to 1.64 eV, ε₁ is negative for one polarisation and positive for another, and that is the widest of several such stretches. But to count as hyperbolic it has to be larger in size than ε₂ in both, and no such range is 0.05 eV wide. Within that stretch it comes nearest at 1.52 eV, where ε is 1.2 + 17i across c and −1.3 + 18i along c."]}, "run_times": {"this_property": ["r²SCAN single point with independent-particle optics (8 atoms, 500 k-points, 134 bands, k·p interpolation between the k-points): 1.7 min on 4 vCPUs (AMD EPYC)."]}}